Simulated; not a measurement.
{"formula": "CrP3O9", "space_group": "Cc", "property": "refractive index and optical absorption", "method": {"name": "r²SCAN+U by independent particles, moved to HSE06's gap, without excitons, local fields, phonons or spin–orbit coupling", "program": "dft", "known_error": "We have no test on magnets, and in our tests on 54 other crystals with direct gaps over 1.2 eV, it missed the refractive index measured below the gap by 3% on average."}, "notes": ["In a magnet one shift for all transitions is crude, and those within an ion's own shell, which colour many such crystals, are missing.", "The onsets share the error of HSE06's gap. In our tests on 44 magnetic insulators of 3d metals, HSE06 missed the measured gap, mostly an edge of absorption, by 0.7 eV on average, and was usually too wide.", "Coordinates of k are in the reciprocal axes of the conventional cell.", "The remaining notes are on the crystal's structure and ground state.", "In our tests on oxides, the gap in r²SCAN with a U missed measured ones by 0.5 eV on average, and was about as often too wide as too narrow.", "r²SCAN+U can choose the wrong magnetic order, or give one to a crystal that really has none."], "caution": "The crystal's structure or ground state is in some doubt; see the notes after the results.", "structure": {"cell": {"a": 13.08, "b": 19.025, "c": 9.369, "beta": 126.97}, "sites": [["Cr", "4a", 0, 0.0794, 0], ["Cr", "4a", 0.0024, 0.4113, 0.0038], ["Cr", "4a", 0.4802, 0.2557, 0.9676], ["P", "4a", 0.1258, 0.1956, 0.3032], ["P", "4a", 0.128, 0.1362, 0.8104], ["P", "4a", 0.1434, 0.4735, 0.8365], ["P", "4a", 0.2245, 0.3537, 0.7101], ["P", "4a", 0.2514, 0.3149, 0.2553], ["P", "4a", 0.266, 0.9814, 0.2751], ["P", "4a", 0.3494, 0.1377, 0.6566], ["P", "4a", 0.3534, 0.1979, 0.1559], ["P", "4a", 0.3663, 0.4684, 0.6804], ["O", "4a", 0.0125, 0.2113, 0.299], ["O", "4a", 0.0252, 0.1098, 0.8206], ["O", "4a", 0.0451, 0.4658, 0.8678], ["O", "4a", 0.088, 0.1694, 0.6402], ["O", "4a", 0.0974, 0.1635, 0.1375], ["O", "4a", 0.1281, 0.3068, 0.5621], ["O", "4a", 0.1268, 0.4677, 0.2195], ["O", "4a", 0.1338, 0.3385, 0.0795], ["O", "4a", 0.1512, 0.4013, 0.7602], ["O", "4a", 0.1546, 0.0188, 0.1193], ["O", "4a", 0.2151, 0.2625, 0.3522], ["O", "4a", 0.2166, 0.1445, 0.4654], ["O", "4a", 0.2171, 0.1898, 0.9687], ["O", "4a", 0.2257, 0.0747, 0.8582], ["O", "4a", 0.2678, 0.4057, 0.6216], ["O", "4a", 0.2816, 0.4767, 0.0234], ["O", "4a", 0.3332, 0.0616, 0.7076], ["O", "4a", 0.3356, 0.2704, 0.2199], ["O", "4a", 0.3375, 0.3224, 0.8779], ["O", "4a", 0.3386, 0.3685, 0.3894], ["O", "4a", 0.3572, 0.1892, 0.7827], ["O", "4a", 0.3676, 0.0222, 0.435], ["O", "4a", 0.3749, 0.1412, 0.2804], ["O", "4a", 0.3999, 0.4976, 0.8514], ["O", "4a", 0.455, 0.2096, 0.1322], ["O", "4a", 0.4567, 0.1388, 0.6421], ["O", "4a", 0.4769, 0.4473, 0.6819]], "relaxed_in": "r²SCAN+U (U = 1 eV on Cr)", "starting_structure": "a measured one from the Crystallography Open Database"}, "values": {"refractive_index_at_long_wavelengths": 1.65, "electronic_permittivity": 2.71, "refractive_index_at_589_nm": 1.66, "refractive_index_at_589_nm_by_polarisation": {"along b": 1.65, "at 53° from a": 1.66, "at 16° from c": 1.68}, "birefringence_at_long_wavelengths": 0.026, "birefringence_at_589_nm": 0.029, "abbe_number": 59, "onset_of_direct_absorption_at_1_per_μm_eV": 5.34, "onset_above_band_gap_eV": 0.13, "onset_of_direct_absorption_at_10_per_μm_eV": 6.57, "direct_absorption_at_589_nm_per_μm": 0, "efficiency_of_an_ideal_solar_cell_0.5_μm_thick_by_direct_absorption_percent": 0.0}, "ground_state": {"method": "r²SCAN+U", "program": "dft", "energy_above_hull_meV_per_atom": 0, "magnetic_order": "ferromagnetic", "kind_of_order_is_decided_in_this_method": false}, "notes_on_the_results": {"notes": ["Every transition is moved up by 1.62 eV, which makes the least direct gap 5.21 eV, as in HSE06. That is also its band gap.", "The transition across r²SCAN+U's least direct gap, at the zone-boundary point k = (0, 1, 0), is forbidden or nearly so: its Kane energy 2|p|²/m is under 0.01 eV. The first transition at that point whose mean Kane energy is 1 eV or more lies 1.94 eV higher.", "Some polarisation reaches 1 per μm at 5.31 eV, and at 5.41 eV all of them do, a spread of 0.10 eV. The first polarisation lies at 5° from c and the last perpendicular to the bc plane, 84° apart.", "Up to 12 eV, the mean ε₂, smoothed by 0.1 eV, has peaks of 0.28 at 5.7 eV and 1.7 at 7.9 eV.", "The remaining notes are on the crystal's structure and ground state.", "The magnetic order is undecided, since the lowest states are too close to rank with confidence.", "The gap depends on the order: in r²SCAN+U and on the same k-points, another state, with opposed spins and no net moment, has a gap that is 0.13 eV wider."]}, "run_times": {"this_property": ["HSE06 single point with band energies (78 atoms, 6 k-points, bands at 4 k-points, spin-polarised): 2.2 min on 32 vCPUs (AMD EPYC).", "r²SCAN+U single point with independent-particle optics (78 atoms, 48 k-points, 498 bands, k·p interpolation between the k-points, spin-polarised): 7.4 min on 16 vCPUs (AMD EPYC).", "r²SCAN+U single point with independent-particle optics (78 atoms, 48 k-points, 1 k-point for the optics, 155 empty bands, spin-polarised): 9.7 min on 16 vCPUs (AMD EPYC).", "Together these used 5.7 vCPU-hours."]}}